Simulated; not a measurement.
{"formula": "NiSi2", "space_group": "Fm-3m", "property": "dilute substitutional solute", "of": {"solute": "Zr"}, "method": {"name": "r²SCAN supercell, relaxed in a fixed cell and corrected for its strain", "program": "dft", "known_error": "In pure non-magnetic metals, plain r²SCAN missed 22 measured heats of solution by 0.13 eV on average and up to 0.5, 32 changes of volume by 0.6 Å³ and up to 3.8, with transition metals' the worst, and 18 bindings with a vacancy by 0.07 eV and up to 0.2, and all three heats at saturation were 0.3 to 0.7 eV too high; no compound was checked."}, "notes": ["One atom of Zr took the place of one of Si or Ni in a supercell of 48 atoms that repeats every 9.3 Å, and the atoms were relaxed in the fixed cell. Each of two unlike sites was calculated.", "No site between the atoms was calculated. Each relaxation kept its starting symmetry, so a lower form with less would have been missed. Zero-point motion and the entropy of vibrations are left out."], "caution": "Some of these results are doubtful; see the notes after them.", "values": {"replaces": "Si", "heat_of_solution_from_its_element_eV": 0.06, "chemical_potential_of_the_replaced_atom_for_that_heat_from_its_element_eV": -0.1, "heat_of_solution_at_saturation_eV": 2.35, "change_of_volume_Å3_per_solute_atom": 12.3, "strongest_binding_with_a_neighbouring_vacancy_that_is_not_rare_at_that_chemical_potential_eV": 0.19, "that_vacancy_is_of": "Si"}, "structure": {"cell": {"a": 5.384}, "sites": [["Ni", "4a", 0, 0, 0], ["Si", "8c", 0.25, 0.25, 0.25]], "relaxed_in": "r²SCAN", "starting_structure": "a measured one from the Crystallography Open Database"}, "ground_state": {"method": "r²SCAN", "program": "dft", "energy_above_hull_meV_per_atom": 0, "magnetic_order": "none"}, "notes_on_the_results": {"notes": ["Its heat of solution on Si is 0.06 eV, counted from ω-Zr (space group P6/mmm, lower in r²SCAN than its usual form). That is for the growth of the host that favours the solute most, with a chemical potential, counted from the element at 0 K, of −0.10 eV for Si, in equilibrium with solid NiSi from the Materials Project. It would be 2.54 eV on Ni, in the growth that favours each. So those differences aren't site preferences. In a growth in which the host is poorest in Si, the Zr prefers the site of Si to that of Ni by 2.69 eV. In a growth in which the host is poorest in Ni, the Zr prefers the site of Si to that of Ni by 2.38 eV. At saturation the heat on Si is 2.35 eV, with chemical potentials, counted from the elements at 0 K, of −2.18 eV for Zr and 0.00 eV for Si, in equilibrium with solid ZrNi₂Si₃ from Alexandria. That heat depends on how stable solid ZrNi₂Si₃ really is, for which only a predicted structure was used. The higher that is, the less dissolves.", "Relaxing moves the nearest atoms: 4 Ni by 0.14 Å outwards on average; 6 Si by 0.06 Å outwards on average. By the cell's stress and the host's bulk modulus, each atom of Zr would swell the crystal by 12.3 Å³, or 94% of a mean atom's volume. For the fixed cell's strain, 0.08 eV has been taken off its energy there. For so large a misfit, larger cells changed the heats by up to 0.2 eV in our tests. The Zr has next to no moment.", "Its binding energy with a vacancy of Si at 2.69 Å is 0.19 eV, so they attract. There the Zr, which is on Si, moves 0.65 Å towards the empty site, which is 24% of the way. With other neighbours it is 1.46 eV for Ni at 2.33 Å. Each is counted from the solute and the vacancy in cells of their own, with every cell corrected for its strain. With the vacancy of Ni at 2.33 Å, the Zr has gone 50% of the way to that site, and the pair might part more easily by leaving it there. A lone vacancy takes 0.14 eV on Si and 1.73 eV on Ni, in the growth for which the heat of solution is given. A kind that takes over 0.3 eV more than the cheapest is rare, and its binding doesn't count."]}, "run_times": {"this_property": ["Choice of a supercell: 4 s on 16 vCPUs (AMD EPYC).", "r²SCAN single point, 3 runs (3 atoms, 5,488 k-points): 6 to 7 s each on 4 vCPUs, summing to 19 s.", "r²SCAN single point, 14 runs: from 14 s (48 atoms, 3×3×3 k-mesh, spin-polarised) to 2.3 min (47 atoms, 7×7×7 k-mesh) on 16 vCPUs (AMD EPYC), summing to 9.3 min.", "r²SCAN relaxation in a fixed cell, 12 runs (3×3×3 k-mesh): from 10 s (47 atoms, 5 steps) to 38 s (47 atoms, 7 steps) on 16 vCPUs (AMD EPYC), summing to 4.2 min.", "Together these used 3.7 vCPU-hours.", "Its runs, timed or not, include those on the perfect crystal, but not any shared ones behind its elements' energies and its competing phases."]}}